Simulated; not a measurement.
{"formula": "Ba2CaO3", "space_group": "P-3m1", "property": "spin–orbit splittings at the band edges", "method": {"name": "r²SCAN with spin–orbit coupling", "program": "dft", "known_error": "In our tests on 11 semiconductors with no atom heavier than tellurium, r²SCAN's split-off energies were typically 5% under the measured ones (in Carrier and Wei, arXiv:cond-mat/0403409), while its gaps are usually too narrow, and its spin splittings have had only one test against measurement (Sakano et al., arXiv:1205.3005)."}, "notes": ["The bands, and so the gap, were made self-consistent with spin–orbit coupling, with no atom moved.", "The crystal has an inversion, which with time reversal keeps every level twofold, so no band's spins are split.", "The remaining notes are on the crystal's structure and ground state.", "The gap in r²SCAN is typically 20 to 30% too narrow, by our tests."], "values": {"r²SCAN_gap_without_the_coupling_eV": 2.71, "r²SCAN_gap_with_the_coupling_eV": 2.69, "valence_top_at": "L", "conduction_bottom_at": "M", "valence_spin_splitting_meV": 0, "valence_spin_splitting_coefficient_α_eV_Å": 0, "conduction_spin_splitting_meV": 0, "conduction_spin_splitting_coefficient_α_eV_Å": 0}, "structure": {"cell": {"a": 3.728, "c": 9.281}, "sites": [["Ba", "2d", "1/3", "2/3", 0.3205], ["Ca", "1a", 0, 0, 0], ["O", "1b", 0, 0, 0.5], ["O", "2d", "1/3", "2/3", 0.8585]], "relaxed_in": "r²SCAN", "starting_structure": "a calculated one from the Open Quantum Materials Database"}, "ground_state": {"method": "r²SCAN", "program": "dft", "energy_above_hull_meV_per_atom": 89, "magnetic_order": "none"}, "notes_on_the_results": {"notes": ["Without the coupling, neither edge is a threefold level that lies clear of the other bands, so no split-off energy is given."]}, "run_times": {"this_property": ["r²SCAN+SOC single point with band energies (6 atoms, 72 k-points, with a search for the band edges over many further k-points): 6 s on 16 vCPUs (AMD EPYC)."]}}